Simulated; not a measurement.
{"formula": "MgSiP2", "space_group": "Pna2_1", "property": "spontaneous polarisation and its reversal", "method": {"name": "r²SCAN, with a search for a non-polar structure from which the Berry phase could be followed, at 0 K", "program": "The DFT code, with our own scripts for that search", "known_error": "In our tests on eight crystals a second program repeated the reference's energy within about 4 meV per atom, but those references all had sound paths to their crystals, and lay less than 200 meV per atom above them."}, "notes": ["The reference was relaxed with its symmetry held, and is given with its own axes, origin and order of sites.", "The search went on to far references, which take a large shear, or a shift of over 1.2 Å for some atom or 0.56 Å as a root mean square.", "Of six far references that were found, DFT was given only the two that a learned potential, PET-OMat, chose after relaxing each itself. No value here is the potential's.", "The remaining notes are on the crystal's structure and ground state.", "The gap in r²SCAN is typically 20 to 30% too narrow, by our tests."], "caution": "Some of these results are doubtful; see the notes after them.", "structure": {"cell": {"a": 6.574, "b": 8.04, "c": 6.349}, "sites": [["Mg", "4a", 0.0881, 0.1205, 0], ["Si", "4a", 0.0694, 0.626, 0.0038], ["P", "4a", 0.0524, 0.6072, 0.3593], ["P", "4a", 0.1029, 0.1458, 0.3997]], "relaxed_in": "r²SCAN", "starting_structure": "a calculated one from the Alexandria database"}, "values": {"spontaneous_polarisation_μC_per_cm2": null, "switching_barrier_upper_bound_meV_per_atom": null, "polar_well_depth_upper_bound_meV_per_atom": null, "ideal_switching_field_upper_bound_MV_per_cm": null, "reference_energy_above_the_crystal_meV_per_atom": 234, "reference_structure": {"space_group": "Pnma", "cell": {"a": 6.027, "b": 4.806, "c": 10.167}, "sites": [["Mg", "4c", 0.0581, 0.25, 0.1101], ["Si", "4c", 0.4347, 0.25, 0.8707], ["P", "4c", 0.063, 0.25, 0.8436], ["P", "4c", 0.49, 0.25, 0.0943]]}}, "ground_state": {"method": "r²SCAN", "program": "dft", "energy_above_hull_meV_per_atom": 0, "magnetic_order": "none"}, "notes_on_the_results": {"notes": ["No firm polarisation or barrier is given. The reference is a non-polar structure halfway to the reversed crystal, but it has no gap, or one under 0.15 eV, in r²SCAN (whose gaps are usually too narrow). Followed across the little gap that is left, its path gives a polarisation of 88.7 μC/cm² along +c and a barrier of at most 251 meV per atom, which are too unsure to be given as values. Each atom is taken straight to a nearby place of its kind in the reversed copy, so routes on which a group turns far, and most on which layers slide, aren't tried.", "With no firm path to it, a reference this high says little of how firmly the crystal is polar, and no depth is given for the polar well.", "A far one, in space group I4_1/amd, lies 346 meV per atom above the crystal. It gives no polarisation, since it has no gap, or one under 0.15 eV, in r²SCAN (whose gaps are usually too narrow).", "A far one, in space group C222_1, lies 420 meV per atom above the crystal. It gives no polarisation, since on the way to it the gap closes, or falls under 0.15 eV, in r²SCAN (whose gaps are usually too narrow)."]}, "run_times": {"this_property": ["r²SCAN relaxation, 3 runs (16 atoms): from 26 s (36 k-points, 16 steps) to 61 s (32 k-points, 20 steps) on 4 vCPUs (AMD EPYC), summing to 1.9 min.", "r²SCAN relaxation, 4 runs (16 atoms): from 9 s (144 k-points, 6 steps) to 15 s (54 k-points, 8 steps) on 16 vCPUs (AMD EPYC), summing to 44 s.", "r²SCAN single point, 2 runs (16 atoms, 120 k-points): 13 to 14 s each on 4 vCPUs (AMD EPYC).", "r²SCAN single point with band energies, 6 runs (16 atoms): from 7 s (105 k-points, bands at 26 k-points) to 15 s (90 k-points, bands at 92 k-points) on 16 vCPUs (AMD EPYC), summing to 62 s.", "r²SCAN single point with band energies, 3 runs (16 atoms, 105 k-points): from 11 s (bands at 7 k-points) to 14 s (bands at 14 k-points) on 4 vCPUs (AMD EPYC), summing to 37 s.", "r²SCAN single point with Berry-phase polarisation, 7 runs (16 atoms, 210 k-points): 56 to 81 s each on 4 vCPUs (AMD EPYC), summing to 7.6 min.", "r²SCAN single point with Berry-phase polarisation, 11 runs (16 atoms): from 28 s (210 k-points) to 58 s (252 k-points) on 16 vCPUs (AMD EPYC), summing to 7.0 min.", "The learned potential PET-OMat, screening of polarisation-switching paths (16 atoms, 6 paths): 35 s on 4 vCPUs (AMD EPYC).", "r²SCAN single point with Berry-phase polarisation, stopped by an error, 2 runs (16 atoms, 252 k-points): 28 to 41 s each on 16 vCPUs (AMD EPYC).", "Together these used 3.4 vCPU-hours."]}}